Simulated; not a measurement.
{"formula": "RbBeTiTe3", "space_group": "P2_1/m", "property": "relaxed structure and formation energy", "method": {"name": "r²SCAN+rVV10", "program": "dft", "known_error": "On compounds with a large volume per atom in our tests, it missed measured formation enthalpies by 0.06 eV per atom and volumes by 1.7% on average. Its competing phases and elements may have used any of our builds. Put on one zero, their energies agreed within 0.13 meV per atom in nine of ten, but about one magnetic run in fifty ended in another state."}, "notes": ["A learned potential took the relaxation's first steps, and DFT finished it. No distortion of lower symmetry was looked for, except any that an order of spins or orbitals brings, so the crystal may be unstable against one.", "The values with spin–orbit coupling rest on a further run, with no atom moved and the spins started along c. All the others leave it out.", "The hull is built from a list of measured and predicted phases of these elements, in the same method. Most of those were relaxed by a learned potential and then loosely by DFT, which in a few left the potential's cell as it was.", "In our tests the cohesive energies of 22 transition metals missed by 0.4 eV per atom on average, and a compound carries its elements' errors in proportion.", "A label such as Te1 counts that element's sites, in the structure's order.", "The formation energy is relative to bcc Rb, hcp Be, ω-Ti (lower in r²SCAN+rVV10 than its usual form) and trigonal Te.", "Our list of phases has no other structure of this formula, so none was compared.", "r²SCAN+rVV10 can give a metal moments that are too large, or that the real one lacks, and can choose the wrong order."], "caution": "Some of these results are doubtful; see the notes after them.", "values": {"formation_energy_eV_per_atom": -0.839, "energy_above_hull_meV_per_atom": 24, "cohesive_energy_eV_per_atom": 3.7, "band_gap_eV": 0.0, "states_at_fermi_level_per_eV_per_atom": 0.1, "unenhanced_sommerfeld_coefficient_mJ_per_K2_per_mol_of_atoms": 0.24, "density_g_per_cm3": 4.82, "volume_Å3_per_atom": 30.16, "magnetic_order": "ferromagnetic", "kind_of_order_is_decided_in_this_method": false, "net_moment_μB_per_formula_unit": 1.0, "formation_energy_with_spin_orbit_eV_per_atom": -0.831, "band_gap_with_spin_orbit_eV": 0.0, "states_at_fermi_level_with_spin_orbit_per_eV_per_atom": 0.1, "dimensions_of_bonding": 3, "is_polar": false, "nearest_neighbours_Å": {"Be–Te": 2.43, "Ti–Te": 2.74, "Rb–Te": 3.62}, "neighbours": {"Rb": "7 Te at 3.62 to 3.66 Å", "Be": "4 Te (1 at 2.43, 2 at 2.50 and 1 at 2.51 Å) [BeTe₄ tetrahedron, angles 106 to 112°]", "Ti": "6 Te at 2.74 to 3.07 Å [TiTe₆ octahedron, uneven bonds, angles 83 to 101°]", "Te1": "1 Be at 2.43 Å, 2 Ti at 2.86 Å and 3 Rb (1 at 3.64 and 2 at 3.65 Å)", "Te2": "3 Ti (1 at 2.74 and 2 at 2.79 Å) and 2 Rb at 3.62 Å", "Te3": "3 Be (2 at 2.50 and 1 at 2.51 Å), 1 Ti at 3.07 Å and 2 Rb at 3.66 Å"}, "shortest_distances_of_other_pairs_Å": {"Be–Be": 2.78, "Ti–Ti": 3.52, "Be–Ti": 3.66}, "lowest_mixture_of_other_formulas": [{"formula": "RbTi5Te8", "space_group": "C2/m", "share_of_atoms": 0.363, "formation_energy_eV_per_atom": -0.945, "structure_is_by_analogy": true}, {"formula": "Rb4TiTe4", "space_group": "P2_1/c", "share_of_atoms": 0.317, "formation_energy_eV_per_atom": -1.189, "structure_is_by_analogy": true}, {"formula": "BeTe", "space_group": "F-43m", "share_of_atoms": 0.303, "formation_energy_eV_per_atom": -0.461, "structure_is_from": "the Materials Project"}, {"formula": "Ti2Be17", "space_group": "R-3m", "share_of_atoms": 0.017, "formation_energy_eV_per_atom": -0.21, "structure_is_from": "the Materials Project"}], "energy_above_that_mixture_meV_per_atom": 24}, "structure": {"cell": {"a": 9.787, "b": 4.022, "c": 10.019, "beta": 113.42}, "sites": [["Rb", "2e", 0.1943, 0.25, 0.2372], ["Be", "2e", 0.0773, 0.25, 0.596], ["Ti", "2e", 0.6417, 0.25, 0.1229], ["Te", "2e", 0.1423, 0.25, 0.8563], ["Te", "2e", 0.5296, 0.25, 0.8255], ["Te", "2e", 0.8008, 0.25, 0.4556]], "relaxed_in": "r²SCAN+rVV10", "before_relaxation": {"source": "a calculated one from the Alexandria database", "space_group": "P2_1/m", "cell": {"a": 9.998, "b": 4.032, "c": 10.228, "beta": 114.9}, "sites": [["Rb", "2e", 0.1945, 0.25, 0.2355], ["Be", "2e", 0.0772, 0.25, 0.5934], ["Ti", "2e", 0.6404, 0.25, 0.1245], ["Te", "2e", 0.1456, 0.25, 0.8521], ["Te", "2e", 0.5301, 0.25, 0.8288], ["Te", "2e", 0.8014, 0.25, 0.4541]]}}, "notes_on_the_results": {"notes": ["The states at the Fermi level are averaged over about 0.1 eV. Its bands overlap so little that this average may be what gives it most of them, so they and the Sommerfeld coefficient are only rough.", "Through its 4 Te, Be shares edges with 2 Be and 2 Ti, and corners with 2 Be (Be–Te–Be 107°) and 1 Ti. Through its 6 Te, Ti shares edges with 2 Be and 4 Ti, and a corner with 1 Be. That count leaves out Rb.", "The magnetic order is undecided, since the lowest states are too close to rank with confidence.", "Any gap is under 0.05 eV, as the valence and conduction bands touch or nearly do.", "With spin–orbit coupling it has no gap, as the valence and conduction bands, of both spins together, touch. Without it there is none, as they overlap by at least 0.02 eV.", "Its bands, in r²SCAN+rVV10, touch or overlap only slightly, and that functional can close a real gap."]}, "run_times": {"relaxation_and_ground_state": ["The learned potential PET-MAD, first guess at the structure, which DFT may not use (12 atoms): 15 s on 4 vCPUs (Intel Xeon).", "r²SCAN+rVV10 single point (12 atoms, 32 k-points, spin-polarised): 34 s on 4 vCPUs (Intel Xeon).", "r²SCAN+rVV10 single point, 19 runs: from 9 s (12 atoms, 100 k-points, light settings) to 89 s (48 atoms, 32 k-points, spin-polarised, light settings) on 16 vCPUs (Intel Xeon), summing to 11 min.", "r²SCAN+rVV10 relaxation (12 atoms, 120 k-points, spin-polarised, 6 steps): 46 s on 16 vCPUs (Intel Xeon).", "r²SCAN+rVV10 single point with band energies, 4 runs (12 atoms, 280 k-points, spin-polarised): from 42 s (bands at 37 k-points) to 66 s (bands at 17 k-points) on 16 vCPUs (Intel Xeon), summing to 3.6 min.", "r²SCAN+rVV10 single point with density of states (12 atoms, 63 k-points, 504-point k-mesh for the density of states, spin-polarised): 28 s on 16 vCPUs (Intel Xeon).", "r²SCAN+rVV10+SOC single point with density of states (12 atoms, 63 k-points, 504-point k-mesh for the density of states): 11 min on 16 vCPUs (Intel Xeon).", "r²SCAN+rVV10+SOC single point with band energies (12 atoms, 63 k-points, bands at 17 k-points): 38 s on 16 vCPUs (Intel Xeon).", "Together these used 7.3 vCPU-hours."]}}